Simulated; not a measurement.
{"formula": "La2Pt3Ga6", "space_group": "P-62m", "property": "relaxed structure and formation energy", "method": {"name": "r²SCAN", "program": "dft", "known_error": "On alloys and other crystals with few anions or none in our tests, it missed measured formation enthalpies by 0.05 eV per atom and volumes by 1.5% on average. Its competing phases and elements may have used any of our builds. Put on one zero, their energies agreed within 0.13 meV per atom in nine of ten, but about one magnetic run in fifty ended in another state."}, "notes": ["A learned potential took the relaxation's first steps, and DFT finished it. No distortion of lower symmetry was looked for, except any that an order of spins or orbitals brings, so the crystal may be unstable against one.", "The values with spin–orbit coupling rest on a further run, with no atom moved. All the others leave it out.", "The hull is built from a list of measured and predicted phases of these elements, in the same method. Most of those were relaxed by a learned potential and then loosely by DFT, which in a few left the potential's cell as it was.", "In our tests the cohesive energies of 22 transition metals missed by 0.4 eV per atom on average, and a compound carries its elements' errors in proportion.", "The states at the Fermi level are averaged over about 0.1 eV.", "A label such as Ga1 counts that element's sites, in the structure's order.", "The formation energy is relative to double hcp La, fcc Pt and α-Ga.", "Our list of phases has no other structure of this formula, so none was compared."], "structure": {"cell": {"a": 7.699, "c": 4.297}, "sites": [["La", "2c", "1/3", "2/3", 0], ["Pt", "3g", 0.3657, 0, 0.5], ["Ga", "3f", 0.1914, 0, 0], ["Ga", "3g", 0.6947, 0, 0.5]], "relaxed_in": "r²SCAN", "before_relaxation": {"source": "a calculated one from the Alexandria database", "space_group": "P-62m", "cell": {"a": 7.751, "c": 4.332}, "sites": [["La", "2c", "1/3", "2/3", 0], ["Pt", "3g", 0.3667, 0, 0.5], ["Ga", "3f", 0.1928, 0, 0], ["Ga", "3g", 0.6945, 0, 0.5]]}}, "values": {"formation_energy_eV_per_atom": -0.879, "energy_above_hull_meV_per_atom": 78, "cohesive_energy_eV_per_atom": 4.69, "band_gap_eV": 0.0, "states_at_fermi_level_per_eV_per_atom": 0.47, "unenhanced_sommerfeld_coefficient_mJ_per_K2_per_mol_of_atoms": 1.11, "density_g_per_cm3": 9.65, "volume_Å3_per_atom": 20.06, "magnetic_order": "none", "formation_energy_with_spin_orbit_eV_per_atom": -0.869, "band_gap_with_spin_orbit_eV": 0.0, "states_at_fermi_level_with_spin_orbit_per_eV_per_atom": 0.5, "dimensions_of_bonding": 3, "is_polar": false, "nearest_neighbours_Å": {"Pt–Ga": 2.53, "La–Ga": 3.25}, "neighbours": {"La": "9 Ga (3 at 3.25 and 6 at 3.44 Å) and 6 Pt at 3.26 Å", "Pt": "5 Ga (3 at 2.53 and 2 at 2.61 Å) and 4 La at 3.26 Å", "Ga1": "2 Pt at 2.53 Å, 6 Ga (2 at 2.55 and 4 at 2.97 Å) and 2 La at 3.25 Å", "Ga2": "3 Pt (1 at 2.53 and 2 at 2.61 Å), 4 Ga at 2.97 Å and 4 La at 3.44 Å"}, "lowest_mixture_of_other_formulas": [{"formula": "La2Pt3Ga5", "space_group": "Ibam", "share_of_atoms": 0.455, "formation_energy_eV_per_atom": -1.019, "structure_is_from": "Alexandria"}, {"formula": "LaPtGa3", "space_group": "Cmcm", "share_of_atoms": 0.341, "formation_energy_eV_per_atom": -0.922, "structure_is_by_analogy": true}, {"formula": "LaPt3Ga5", "space_group": "Pnma", "share_of_atoms": 0.204, "formation_energy_eV_per_atom": -0.878, "structure_is_by_analogy": true}], "energy_above_that_mixture_meV_per_atom": 78}, "notes_on_the_results": {"notes": ["No lower state came from starting with parallel or opposed spins."]}, "run_times": {"relaxation_and_ground_state": ["The learned potential PET-MAD, first guess at the structure, which DFT may not use (11 atoms): 11 s on 4 vCPUs (Intel Xeon).", "r²SCAN single point, 8 runs (11 atoms): from 11 s (200 k-points, light settings) to 35 s (54 k-points, spin-polarised) on 4 vCPUs, summing to 3.2 min.", "r²SCAN single point, 3 runs (22 atoms, spin-polarised, light settings): from 15 s (100 k-points) to 32 s (144 k-points) on 16 vCPUs, summing to 74 s.", "r²SCAN relaxation, 2 runs (11 atoms, 5 steps): 10 s (225 k-points) and 20 s (588 k-points) on 16 vCPUs (AMD EPYC).", "r²SCAN single point with band energies (11 atoms, 225 k-points, bands at 116 k-points): 11 s on 16 vCPUs (AMD EPYC).", "r²SCAN single point with density of states (11 atoms, 112 k-points, 896-point k-mesh for the density of states): 31 s on 4 vCPUs (AMD EPYC).", "r²SCAN+SOC single point with density of states (11 atoms, 112 k-points, 896-point k-mesh for the density of states): 25 s on 16 vCPUs (AMD EPYC).", "Together these used 53 vCPU-minutes."]}}